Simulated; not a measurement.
{"formula": "Rb2ZnU3S8", "space_group": "R3m", "property": "magnetic ground state among collinear orders", "method": {"name": "r²SCAN+rVV10", "program": "dft", "known_error": "On compounds of Ce, Yb and the actinides in our tests, it told rightly whether a magnet has a net moment or is an antiferromagnet in 29 of 41, and gave moments to 30 of 43 that have no magnetic order. Its competing phases and elements may have used any of our builds. Put on one zero, their energies agreed within 0.13 meV per atom in nine of ten, but about one magnetic run in fifty ended in another state."}, "notes": ["The moments are spins alone, and a site's is that within a sphere whose radius is about 0.4 of its atom's shortest bond.", "A label such as S1 counts that element's sites, in the structure's order.", "The values with spin–orbit coupling rest on a further run, with no atom moved and the spins started along c. All the others leave it out. A small change in an actinide's spin doesn't show that the coupling matters little.", "A partly filled 5f shell has several states in r²SCAN, and a calculation can end in one that is up to 0.1 eV per atom above the lowest, with another gap and another ranking of the magnetic orders.", "The moments on uranium are the spins alone, without the orbital moment, which opposes the spin and is usually as large or larger. The real moments on uranium, and their order, may be quite different, or they may vanish.", "r²SCAN puts the filled 5f levels of uranium too high and the empty ones too low, so the real gap may be much wider than r²SCAN's.", "With spin–orbit coupling a gap in r²SCAN+rVV10 is usually too narrow, so it needn't be nearer the real one than the gap without."], "caution": "Some of these results are doubtful; see the notes after them.", "structure": {"cell": {"a": 8.006, "c": 24.047}, "sites": [["Rb", "3a", 0, 0, 0], ["Rb", "3a", 0, 0, 0.3562], ["Zn", "3a", 0, 0, 0.5506], ["U", "9b", 0.168, 0.832, 0.8311], ["S", "3a", 0, 0, 0.2241], ["S", "3a", 0, 0, 0.7736], ["S", "9b", 0.1552, 0.8448, 0.1058], ["S", "9b", 0.1656, 0.8344, 0.5614]], "relaxed_in": "r²SCAN+rVV10", "starting_structure": "a calculated one from the Alexandria database"}, "values": {"magnetic_order": "ferromagnetic", "kind_of_order_is_decided_in_this_method": false, "net_moment_μB_per_formula_unit": 6.0, "magnetisation_T": 0.16, "site_moments_μB": {"U": 1.89, "S1": -0.07, "S2": -0.07, "S3": -0.07, "S4": -0.05}, "with_spin_orbit": {"sizes_of_spin_moments_μB": {"U": 1.76}, "net_spin_moment_μB_per_formula_unit": 5.66}, "without_it_on_the_same_k_points": {"sizes_of_spin_moments_μB": {"U": 1.89}, "net_spin_moment_μB_per_formula_unit": 6.0}}, "ground_state": {"method": "r²SCAN+rVV10", "program": "dft", "energy_above_hull_meV_per_atom": 93}, "notes_on_the_results": {"notes": ["By their coarse meshes of k-points, the list's energies can be several meV off.", "The magnetic order is undecided, since the lowest states are too close to rank with confidence. One of them has opposed spins and no net moment, and the values are for another.", "This is the lowest state found from eight collinear starts. The list's distances and energies, per U, are from rougher runs with fewer k-points, on the structure relaxed from parallel spins. With the full k-points, and relaxed only where that promised a gain, the best other state lies within 0.1 meV per U of it. The list leaves out further states, from +39 up."]}}